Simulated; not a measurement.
{"formula": "Li2B10H10", "space_group": "P6_422", "property": "effective masses", "method": {"name": "r²SCAN without spin–orbit coupling or phonons, as the bare bands' conductivity masses, averaged over each edge's carriers at 300 K", "program": "The DFT code and BoltzTraP2 26.3.1"}, "notes": ["A carrier's mass is the harmonic mean over directions.", "The distance to the next band is the least at one k-point, among the states within 0.1 eV of the edge.", "A density-of-states mass gives the effective density of states at 300 K, and can lie under the conductivity mass where a band isn't parabolic.", "Values are capped at 50 mₑ. A heavier mass is only rough, and the interpolation's noise can make it far too light.", "The remaining notes are on the crystal's structure and ground state.", "The gap in r²SCAN is typically 20 to 30% too narrow, by our tests."], "caution": "Some of these results are doubtful; see the notes after them.", "structure": {"cell": {"a": 7.033, "c": 14.694}, "sites": [["Li", "6f", 0.5, 0, 0.2446], ["B", "6i", 0.3486, 0.6972, 0], ["B", "12k", 0.1215, 0.4902, 0.2517], ["B", "12k", 0.1245, 0.3925, 0.3668], ["H", "6i", 0.2504, 0.5008, 0], ["H", "12k", 0.0886, 0.2711, 0.6033], ["H", "12k", 0.1931, 0.4626, 0.1823]], "relaxed_in": "r²SCAN", "starting_structure": "a measured one, of the deuterated compound, from the Crystallography Open Database"}, "values": {"electron_mass_mₑ": 3.2, "electron_masses_by_direction_mₑ": {"in the ab plane": 2.9, "along c": 3.8}, "electron_density_of_states_mass_mₑ": 3.7, "effective_density_of_conduction_states_at_300_K_per_cm3": 1.8e+20, "conduction_bottom_at": "H", "distance_to_the_next_conduction_band_eV": 0.0, "hole_mass_mₑ": 42, "hole_masses_by_direction_mₑ": {"in the ab plane": "over 50", "along c": 22}, "hole_density_of_states_mass_mₑ": 20, "effective_density_of_valence_states_at_300_K_per_cm3": 2.2e+21, "valence_top_at": "A", "distance_to_the_next_valence_band_eV": 0.0}, "ground_state": {"method": "r²SCAN", "program": "dft", "energy_above_hull_meV_per_atom": 63, "magnetic_order": "none"}, "notes_on_the_results": {"notes": ["Holes, whose edge lies at A: 76 mₑ in the ab plane and 22.3 along c, with a harmonic mean of 42.1. Their density-of-states mass, with all bands and valleys, is 19.7 mₑ. At the edge's own wavevector, the next band lies 0.06 eV lower. Among the states within 0.1 eV of the edge, that vertical distance falls to zero."], "on_the_method": {"known_error": "We have no test on bands as narrow as its electrons' and holes', whose masses depend strongly on the functional, and whose real carriers often hop as small polarons."}}, "run_times": {"this_property": ["r²SCAN single point with band energies, 7 runs (66 atoms, 32 k-points): from 11 s (bands at 1 k-point) to 1.8 min (bands at 320 k-points) on 16 vCPUs (AMD EPYC), summing to 5.4 min.", "BoltzTraP2, band interpolation and Boltzmann transport (66 atoms, 13 bands, 103 irreducible k-points): 10 s on 4 vCPUs (AMD EPYC).", "Together these used 87 vCPU-minutes."]}}